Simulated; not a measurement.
{"formula": "NaTl2In3Br6", "space_group": "C2/m", "property": "Bader charges", "method": {"name": "r²SCAN+rVV10, with Bader's analysis of the density", "program": "our DFT code", "known_error": "In our tests on over 100 crystals, our DFT code's and VASP's mean charges of an element differed by 0.01 e in the median, and by about 0.3 e at most, in perchlorates, where our DFT code's match a calculation with all the electrons."}, "notes": ["A Bader charge is not an oxidation state: in a salt it's usually smaller, and in an alloy it also counts how the atoms share the space.", "Our own script averages the atoms' charges, and gives any maximum of the density on a bond between two like atoms of a non-metal or metalloid to those atoms.", "The values leave out spin–orbit coupling.", "The remaining notes are on the crystal's structure and ground state.", "Without spin–orbit coupling, the gap in r²SCAN+rVV10 of a halide of Tl or Pb is typically about 10% too narrow.", "With spin–orbit coupling a gap in r²SCAN+rVV10 is usually too narrow, so it needn't be nearer the real one than the gap without."], "values": {"mean_charges_e": {"Na": 0.87, "Tl": 0.66, "In": 0.72, "Br": -0.72}, "mean_basin_volumes_Å3": {"Na": 9.8, "Tl": 32.2, "In": 31.4, "Br": 38.7}}, "structure": {"cell": {"a": 8.127, "b": 13.07, "c": 7.894, "beta": 107.17}, "sites": [["Na", "2a", 0, 0, 0], ["Tl", "4g", 0, 0.3406, 0], ["In", "2d", 0, 0.5, 0.5], ["In", "4h", 0, 0.1777, 0.5], ["Br", "4i", 0.2132, 0, 0.7282], ["Br", "8j", 0.2207, 0.1533, 0.2231]], "relaxed_in": "r²SCAN+rVV10", "starting_structure": "a calculated one from the Alexandria database"}, "ground_state": {"method": "r²SCAN+rVV10", "program": "our DFT code", "energy_above_hull_meV_per_atom": 53, "magnetic_order": "none"}, "run_times": {"this_property": ["Our DFT code, r²SCAN+rVV10 single point with Bader charges (12 atoms, 96 k-points): 12 s on 16 vCPUs (Intel Xeon)."]}}